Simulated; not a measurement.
{"formula": "ScTi3Co4", "space_group": "P4/mmm", "property": "optical response and colour of a metal", "method": {"name": "r²SCAN", "program": "dft", "known_error": "In our tests on 21 metals, its reflectance near 633 nm missed the measured one by 4 percentage points in the median, but by 19 to 28 in copper, TiN and AuAl₂, and in an earlier test by 38 in VN."}, "notes": ["The spectrum is that of independent particles, without local fields or spin–orbit coupling. The free electrons' damping isn't calculated, but taken as 0.1 eV. The transitions between bands are smeared by 0.1 eV, and their lifetimes, which would smooth peaks and dips, are left out.", "A reflectance is a flat surface's at normal incidence, and the colour is that of its mirror reflection in daylight. They and ε are means over polarisations. The film is free-standing and has that mean ε, and the sunlight is AM1.5G. The sphere is far smaller than the wavelength, and a value for a range is a mean over photon energy.", "These are the figures of the magnetic order that is given, and can change much with that order. The plasma energy and colour can be far off if the moments are false.", "The lowest plasmon is taken as the first energy at which ε₁ rises through zero with an ε₂ under 2, or under 5 if that zero is sharp. The strongest peak of energy loss can lie far higher. Over 8 eV ε₁ often grazes zero, so the plasmon can be many eV wide, and another zero could have counted. Its energy hasn't been tested against measurement.", "The remaining notes are on the crystal's structure and ground state.", "r²SCAN puts the magnetic metals Cr, Fe and Co too low in energy beside many of their compounds, so one that has been made can seem unstable, most of all where that element is among its competing phases.", "r²SCAN can give a metal moments that are too large, or that the real one lacks, and can choose the wrong order."], "structure": {"cell": {"a": 4.278, "c": 6.058}, "sites": [["Sc", "1a", 0, 0, 0], ["Ti", "1b", 0, 0, 0.5], ["Ti", "1c", 0.5, 0.5, 0], ["Ti", "1d", 0.5, 0.5, 0.5], ["Co", "4i", 0, 0.5, 0.261]], "relaxed_in": "r²SCAN", "starting_structure": "a calculated one from the Alexandria database"}, "values": {"unscreened_plasma_energy_of_free_electrons_eV": 4.25, "polarisation_of_plasmon_and_onset": "none, as they are those of the mean ε", "lowest_plasmon_eV": 15.35, "interband_onset_eV": null, "reflectance_percent": {"450 nm": 55, "550 nm": 50, "633 nm": 48, "650 nm": 48}, "permittivity_at_633_nm": {"ε1": 13, "ε2": 20}, "interband_ε2": {"0.5 eV": 22, "0.75 eV": 10, "1 eV": 8.4, "1.25 eV": 11, "1.5 eV": 16, "2 eV": 20, "3 eV": 25, "5 eV": 9.6}, "colour_CIELAB": {"L*": 76, "a*": 1, "b*": -5, "C*": 5}, "sunlight_absorbed_by_an_opaque_piece_percent": 49, "daylight_through_a_10_nm_film_percent": 20, "width_of_hyperbolic_range_eV": 0.0, "absorption_of_a_small_sphere_in_water_um2_per_um3": {"400 to 700 nm": 8.4, "700 to 1350 nm": 5.6}, "mean_interband_ε2_from_800_to_2500_nm": 12}, "ground_state": {"method": "r²SCAN", "program": "dft", "energy_above_hull_meV_per_atom": 18, "magnetic_order": "ferromagnetic"}, "notes_on_the_results": {"notes": ["The free electrons' plasma energy is 4.25 eV (4.2 across c and 4.3 along c). The mean ε₁ first rises through zero at 1.01 eV, but with an ε₂ of 10 that is too damped to count as a plasmon. The lowest zero that is sharp, or has little loss, is the plasmon at 15.35 eV.", "Up to 8 eV, the mean ε₂ of the transitions between bands has a local peak of 27 at 2.8 eV. It is already over 1 at 0.3 eV, the lowest energy that is looked at, so no onset is given. A clear window, in which it stays under 1 just above the plasmon, is looked for only where the plasmon lies under 5 eV.", "Between 0.5 and 5 eV, a small sphere of it in water absorbs with its most prominent peak at 0.98 eV, where its cross-section for each volume is 9.8 μm² per μm³ and ε is −2.0 + 10i for the polarisation that absorbs most. By 5 eV that cross-section has risen further, to 54. The sphere's plasmon needs ε₁ near −3.5 and a small ε₂.", "From 3.05 eV to 3.19 eV, ε₁ is negative for one polarisation and positive for another. But to count as hyperbolic it has to be larger in size than ε₂ in both, and no such range is 0.05 eV wide. Within that stretch it comes nearest at 3.11 eV, where ε is 1.1 + 24i across c and −1.1 + 24i along c."]}, "run_times": {"this_property": ["r²SCAN single point with independent-particle optics (8 atoms, 768 k-points, 384-point k-mesh for the optics, 135 bands, k·p interpolation between the k-points, spin-polarised): 2.2 min on 4 vCPUs (AMD EPYC)."]}}